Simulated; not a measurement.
{"formula": "Sr2CuGa", "space_group": "R3m", "property": "one free layer's structure and bands, and the energy to peel it off the crystal", "method": {"name": "r²SCAN+rVV10", "program": "dft", "known_error": "In our tests its exfoliation energies lay within the wide scatter of measurements for three crystals and 35% under the one measurement for a fourth, and of gapless layers only graphene has been compared, whose work function it put 0.3 eV too low."}, "notes": ["The layer's values leave out spin–orbit coupling.", "The layer was relaxed with about 14 Å of vacuum between its images, keeping its symmetry, and wasn't tested for distortions or unstable vibrations. Its cell is converged to about 0.3% by its stress, with any steps made between relaxations in fixed cells.", "The space group and the ground state are the bulk crystal's, as are the sizes of the errors in the later notes, though their warnings about the method hold for the layer too."], "caution": "Some of these results are doubtful; see the notes after them.", "values": {"exfoliation_energy_meV_per_Å2": 36.0, "exfoliation_energy_meV_per_atom": 149, "layer_band_gap_eV": 0.0, "layer_states_at_fermi_level_per_eV_per_atom": 0.34, "layer_work_function_eV": 2.61, "layer_magnetic_order": "none", "layer_thickness_between_outermost_nuclei_Å": 3.86, "layer_strain_when_freed_percent": 1.1, "layer_spacing_in_the_crystal_Å": 7.91, "shortest_contact_between_layers_Å": 4.62}, "structure": {"free_layer": {"layer_group_in_its_standard_setting": "p-6m2", "cell": {"a": 4.42, "b": 4.42, "gamma": 120.0}, "columns": ["element", "x", "y", "height_Å"], "atoms": [["Sr", 0.0, 0.0, -1.928], ["Sr", 0.0, 0.0, 1.928], ["Cu", 0.3333, 0.6667, 0.0], ["Ga", 0.6667, 0.3333, 0.0]], "relaxed_in": "r²SCAN+rVV10"}, "bulk_crystal": {"cell": {"a": 4.372, "c": 23.716}, "sites": [["Sr", "3a", 0, 0, 0], ["Sr", "3a", 0, 0, 0.1701], ["Cu", "3a", 0, 0, 0.4181], ["Ga", "3a", 0, 0, 0.7517]], "relaxed_in": "r²SCAN+rVV10", "starting_structure": "a calculated one from the Alexandria database"}}, "ground_state": {"method": "r²SCAN+rVV10", "program": "dft", "energy_above_hull_meV_per_atom": 22, "magnetic_order": "ferromagnetic", "kind_of_order_is_decided_in_this_method": false}, "notes_on_the_results": {"notes": ["Those differ slightly, which adds to the error of any difference between the runs, and can by itself fail a check.", "The crystal's moments died in the free layer, and its values are without them. A run can lose moments even where they would lower its energy, so the layer may still be magnetic.", "The shortest contact between the crystal's layers is Sr–Sr, which may be partly a chemical bond, unlike those in the van der Waals crystals of our tests.", "The remaining notes are on the crystal's structure and ground state.", "The magnetic order is undecided, since no order with opposed spins was tried. DFT often gives a metal weak moments that the real one lacks, so this one's may not be real."]}, "run_times": {"this_property": ["r²SCAN+rVV10 single point, 2 runs (4 atoms, 1,521 k-points, spin-polarised): 47 to 93 s each on 16 vCPUs (AMD EPYC).", "r²SCAN+rVV10 single point, 4 runs (4 atoms, 169 k-points, cell with vacuum): from 22 s to 80 s (spin-polarised) on 4 vCPUs (AMD EPYC), summing to 4.1 min.", "r²SCAN+rVV10 relaxation in a fixed cell, 3 runs (4 atoms, 169 k-points, cell with vacuum): from 56 s (3 steps) to 64 s (4 steps) on 4 vCPUs (AMD EPYC), summing to 3.0 min.", "r²SCAN+rVV10 single point with band energies (4 atoms, 169 k-points, bands at 90 k-points, cell with vacuum): 38 s on 4 vCPUs (AMD EPYC).", "Together these used 68 vCPU-minutes."]}}